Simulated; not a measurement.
{"formula": "Sr2Bi", "space_group": "I4/mmm", "property": "surface energy and work function", "of": {"face": "(1 0 3)", "terminations": ["Sr, with Sr at 0.12 Å and Bi at 1.58 Å beneath it as cut", "Sr, with Bi at 1.45 Å beneath it as cut"]}, "method": {"name": "r²SCAN+rVV10 on a slab", "program": "dft", "known_error": "In our r²SCAN tests, work functions were 0.2 eV too low on average and up to 0.7 (37 faces of 16 crystals), and five elements' mean surface energies within 21% of measurement; compounds' are untested."}, "notes": ["The surface stress is rough: in our test on one face of a metal, it went from 0.8 to 1.9 N/m with the mesh and the thickness.", "The cut parts a slightly buckled plane of atoms, and a face that ends in the whole plane can have very different values.", "The cut breaks 16.7 Sr–Sr (3.59 to 4.08 Å) and 13.3 Sr–Bi (3.52 to 3.67 Å) bonds per nm², for the two new faces together.", "The slab's two sides differ, so its energy and stress are their means, and any pair of numbers is in the order of the terminations.", "The slab is bare and stoichiometric. A learned potential (PET-OMat) chose its cut and starting positions, from which r²SCAN+rVV10 relaxed it, with its middle held. A reconstruction may have been missed, and no other thickness was tried.", "The values leave out spin–orbit coupling."], "values": {"mean_surface_energy_J_per_m2": 0.69, "work_function_eV": [2.74, 2.06], "mean_tensile_surface_stress_averaged_over_directions_N_per_m": 0.5, "outer_atoms_move_out_from_slab_middle_A": [{"Sr": 0.51}, {"Sr": -0.68}]}, "structure": {"cell": {"a": 5.083, "c": 17.989}, "sites": [["Sr", "4c", 0, 0.5, 0], ["Sr", "4e", 0, 0, 0.1771], ["Bi", "4e", 0, 0, 0.3646]], "relaxed_in": "r²SCAN+rVV10", "starting_structure": "a calculated one from the Materials Project", "slab": {"atoms": 24, "thickness_A": 15.5, "surface_cell": {"a": 5.08, "b": 12.06, "gamma": 102.2}}}, "ground_state": {"method": "r²SCAN+rVV10", "program": "dft", "energy_above_hull_meV_per_atom": 25, "magnetic_order": "none"}, "notes_on_the_results": {"notes": ["Another cut of this face gives 0.68 J/m²."]}, "run_times": {"this_property": ["The learned potential PET-OMat, first guess at the structure, which DFT may not use (6 atoms): 9 s on 4 vCPUs (Intel Xeon).", "The learned potential PET-OMat, screening and relaxations of candidate slabs, 4 runs (at most 112 atoms): from 21 s (1 face) to 2.2 min (12 faces) on 16 vCPUs, summing to 4.1 min.", "r²SCAN+rVV10 relaxation in a fixed cell, 5 runs (cell with vacuum): from 11 s (12 atoms, 64 k-points, 4 steps) to 2.2 min (48 atoms, 16 k-points, 5 steps) on 16 vCPUs (AMD EPYC), summing to 6.2 min.", "r²SCAN+rVV10 single point, 10 runs: from 10 s (12 atoms, 121 k-points, cell with vacuum) to 1.7 min (24 atoms, 55 k-points, cell with vacuum) on 16 vCPUs (AMD EPYC), summing to 7.2 min.", "Together these used 4.7 vCPU-hours.", "These runs were for 5 cuts of its faces together."]}}